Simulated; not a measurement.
{"formula": "Rb2Na4Co2O5", "space_group": "P4_2/mnm", "property": "Bader charges", "method": {"name": "r²SCAN+U (U = 2.3 eV on Co), with Bader's analysis of the density", "program": "our DFT code", "known_error": "In our tests on over 100 crystals, our DFT code's and VASP's mean charges of an element differed by 0.01 e in the median, and by about 0.3 e at most, in perchlorates, where our DFT code's match a calculation with all the electrons."}, "notes": ["A Bader charge is not an oxidation state: in a salt it's usually smaller, and in an alloy it also counts how the atoms share the space.", "Our own script averages the atoms' charges, and gives any maximum of the density on a bond between two like atoms of a non-metal or metalloid to those atoms.", "The remaining notes are on the crystal's structure and ground state.", "In our tests on oxides, the gap in r²SCAN with a U missed measured ones by 0.5 eV on average, and was about as often too wide as too narrow.", "r²SCAN+U can choose the wrong magnetic order, or give one to a crystal that really has none."], "values": {"mean_charges_e": {"Rb": 0.77, "Na": 0.86, "Co": 1.01, "O": -1.4}, "mean_basin_volumes_Å3": {"Rb": 25.5, "Na": 8.9, "Co": 15.3, "O": 18.6}}, "structure": {"cell": {"a": 6.44, "c": 10.134}, "sites": [["Rb", "4f", 0.304, 0.304, 0], ["Na", "4d", 0, 0.5, 0.25], ["Na", "4e", 0, 0, 0.2234], ["Co", "4g", 0.2098, 0.7902, 0], ["O", "2a", 0, 0, 0], ["O", "8j", 0.2213, 0.2213, 0.3322]], "relaxed_in": "r²SCAN+U (U = 2.3 eV on Co)", "starting_structure": "a measured one from the Crystallography Open Database"}, "ground_state": {"method": "r²SCAN+U", "program": "our DFT code", "energy_above_hull_meV_per_atom": 0, "magnetic_order": "antiferromagnetic"}, "run_times": {"this_property": ["Our DFT code, r²SCAN+U single point with Bader charges (26 atoms, 96 k-points, spin-polarised): 69 s on 16 vCPUs (AMD EPYC)."]}}